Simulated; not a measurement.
{"formula": "SrBi6O4(PO4)4", "space_group": "P-1", "property": "electric field gradients and quadrupole couplings", "method": {"name": "r²SCAN", "program": "dft", "known_error": "In our tests on 74 crystals, 83 quadrupole couplings of various elements lay typically 10% from the measured ones, and within 25% four times in five, though small ones can be far off."}, "notes": ["The gradients are for atoms at rest. Vzz is the tensor's principal value of largest size. A coupling is the size of eQVzz/h, for the isotope's tabulated quadrupole moment Q (Stone, IAEA, INDC(NDS)-0833, 2021, and for Bi arXiv:2503.19488). A site's number counts its element's sites in the structure's order. The gradients are calculated with harder PAW data than usual, which can change the gradients at elements other than Bi by about a tenth.", "Spin–orbit coupling is left out, which can move the gradients at and beside Bi. In our tests it moved some heavy elements' by next to nothing, and Bi's in Bi₂Se₃ by over half.", "The remaining notes are on the crystal's structure and ground state.", "With spin–orbit coupling a gap in r²SCAN is usually too narrow, so it needn't be nearer the real one than the gap without."], "structure": {"cell": {"a": 6.979, "b": 7.625, "c": 9.215, "alpha": 107.25, "beta": 93.22, "gamma": 112.18}, "sites": [["Sr", "1a", 0, 0, 0], ["Bi", "2i", 0.1941, 0.6954, 0.6731], ["Bi", "2i", 0.3322, 0.1262, 0.5102], ["Bi", "2i", 0.4352, 0.7892, 0.0837], ["P", "2i", 0.0475, 0.2684, 0.7581], ["P", "2i", 0.3456, 0.3982, 0.2576], ["O", "2i", 0.0477, 0.7891, 0.4142], ["O", "2i", 0.1228, 0.8269, 0.1556], ["O", "2i", 0.1288, 0.261, 0.2782], ["O", "2i", 0.1493, 0.5005, 0.8333], ["O", "2i", 0.2123, 0.1779, 0.76], ["O", "2i", 0.3226, 0.9057, 0.9011], ["O", "2i", 0.353, 0.3261, 0.0844], ["O", "2i", 0.3737, 0.6196, 0.314], ["O", "2i", 0.4449, 0.9702, 0.6343], ["O", "2i", 0.4805, 0.6218, 0.6457]], "relaxed_in": "r²SCAN", "starting_structure": "a measured one from the Crystallography Open Database"}, "values": {"sites": {"Sr": {"Vzz_1e21_V_per_m2": 4.4, "asymmetry": 0.77, "isotope": "87Sr", "quadrupole_coupling_size_MHz": 32.4, "highest_NQR_line_MHz": 5.13}, "Bi1": {"Vzz_1e21_V_per_m2": -62.3, "asymmetry": 0.41, "Vzz_axis": "at 12° to its shortest bond (to O)", "isotope": "209Bi", "quadrupole_coupling_size_MHz": 635, "highest_NQR_line_MHz": 104}, "Bi2": {"Vzz_1e21_V_per_m2": -46.9, "asymmetry": 0.2, "Vzz_axis": "at 16° to its shortest bond (to O)", "isotope": "209Bi", "quadrupole_coupling_size_MHz": 479, "highest_NQR_line_MHz": 79.6}, "Bi3": {"Vzz_1e21_V_per_m2": -31.9, "asymmetry": 0.19, "Vzz_axis": "at 18° to its shortest bond (to O)", "isotope": "209Bi", "quadrupole_coupling_size_MHz": 326, "highest_NQR_line_MHz": 54.1}, "P1": {"Vzz_1e21_V_per_m2": 0.54, "asymmetry": 0.43}, "P2": {"Vzz_1e21_V_per_m2": 0.86, "asymmetry": 0.75}, "O1": {"Vzz_1e21_V_per_m2": 7.77, "asymmetry": 0.62, "isotope": "17O", "quadrupole_coupling_size_MHz": 4.81, "highest_NQR_line_MHz": 1.35}, "O2": {"Vzz_1e21_V_per_m2": 8.9, "asymmetry": 0.13, "isotope": "17O", "quadrupole_coupling_size_MHz": 5.51, "highest_NQR_line_MHz": 1.65}, "O3": {"Vzz_1e21_V_per_m2": 8.41, "asymmetry": 0.17, "isotope": "17O", "quadrupole_coupling_size_MHz": 5.21, "highest_NQR_line_MHz": 1.55}, "O4": {"Vzz_1e21_V_per_m2": 8.34, "asymmetry": 0.65, "isotope": "17O", "quadrupole_coupling_size_MHz": 5.17, "highest_NQR_line_MHz": 1.45}, "O5": {"Vzz_1e21_V_per_m2": 8.15, "asymmetry": 0.43, "isotope": "17O", "quadrupole_coupling_size_MHz": 5.04, "highest_NQR_line_MHz": 1.46}, "O6": {"Vzz_1e21_V_per_m2": -5.93, "asymmetry": 0.69, "isotope": "17O", "quadrupole_coupling_size_MHz": 3.67, "highest_NQR_line_MHz": 1.02}, "O7": {"Vzz_1e21_V_per_m2": 8.38, "asymmetry": 0.14, "isotope": "17O", "quadrupole_coupling_size_MHz": 5.19, "highest_NQR_line_MHz": 1.55}, "O8": {"Vzz_1e21_V_per_m2": 8.13, "asymmetry": 0.4, "isotope": "17O", "quadrupole_coupling_size_MHz": 5.03, "highest_NQR_line_MHz": 1.47}, "O9": {"Vzz_1e21_V_per_m2": -2.8, "asymmetry": 0.53, "isotope": "17O", "quadrupole_coupling_size_MHz": 1.73, "highest_NQR_line_MHz": 0.495}, "O10": {"Vzz_1e21_V_per_m2": 9.2, "asymmetry": 0.22, "isotope": "17O", "quadrupole_coupling_size_MHz": 5.7, "highest_NQR_line_MHz": 1.69}}}, "ground_state": {"method": "r²SCAN", "program": "dft", "energy_above_hull_meV_per_atom": 0, "magnetic_order": "none"}, "notes_on_the_results": {"notes": ["By Löwdin's projections, Bi1's p orbital along the axis of Vzz holds 0.63 electrons, and the two across it 0.47 each on average; Bi2's p orbital along the axis of Vzz holds 0.59 electrons, and the two across it 0.48 each on average; Bi3's p orbital along the axis of Vzz holds 0.52 electrons, and the two across it 0.46 each on average. These counts move charge from anions to cations, so they compare only between sites with like neighbours, and to about 0.03 electron. In our tests an imbalance of under 0.2 electron followed the gradient poorly.", "The remaining notes are on the crystal's structure and ground state.", "Without spin–orbit coupling, a wide gap in r²SCAN of an oxide of Bi is typically within about 10% of the measured edge of absorption."]}, "run_times": {"this_property": ["r²SCAN single point with electric field gradients (31 atoms, 100 k-points, 800 eV cutoff): 53 s on 16 vCPUs (AMD EPYC).", "r²SCAN single point (31 atoms, 100 k-points): 26 s on 16 vCPUs (AMD EPYC).", "Together these used 21 vCPU-minutes."]}}